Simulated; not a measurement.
{"formula": "ZnNi(CN)4", "space_group": "P4_2/mcm", "property": "effective masses", "method": {"name": "r²SCAN without spin–orbit coupling or phonons, as the bare bands' conductivity masses, averaged over each edge's carriers at 300 K", "program": "The DFT code and BoltzTraP2 26.3.1"}, "notes": ["A carrier's mass is the harmonic mean over directions.", "The distance to the next band is the least at one k-point, among the states within 0.1 eV of the edge.", "A density-of-states mass gives the effective density of states at 300 K, and can lie under the conductivity mass where a band isn't parabolic.", "Values are capped at 50 mₑ. A heavier mass is only rough, and the interpolation's noise can make it far too light.", "The remaining notes are on the crystal's structure and ground state.", "The gap in r²SCAN is typically 20 to 30% too narrow, by our tests."], "caution": "Some of these results are doubtful; see the notes after them.", "values": {"electron_mass_mₑ": 2.9, "electron_masses_by_direction_mₑ": {"in the ab plane": 2.2, "along c": 7.9}, "electron_density_of_states_mass_mₑ": 4.1, "effective_density_of_conduction_states_at_300_K_per_cm3": 2.1e+20, "conduction_bottom_at": "Z", "distance_to_the_next_conduction_band_eV": 0.0, "hole_mass_mₑ": "over 50", "hole_masses_by_direction_mₑ": {"in the ab plane": 34, "along c": "over 50"}, "hole_density_of_states_mass_mₑ": 23, "effective_density_of_valence_states_at_300_K_per_cm3": 2.7e+21, "valence_top_at": "M", "distance_to_the_next_valence_band_eV": 0.0}, "structure": {"cell": {"a": 5.231, "c": 12.982}, "sites": [["Zn", "2b", 0, 0, 0.25], ["Ni", "2c", 0.5, 0.5, 0], ["C", "8o", 0.3242, 0.3242, 0.0989], ["N", "8o", 0.2108, 0.2108, 0.1603]], "relaxed_in": "r²SCAN", "starting_structure": "a calculated one from the Open Quantum Materials Database"}, "ground_state": {"method": "r²SCAN", "program": "dft", "energy_above_hull_meV_per_atom": 239, "magnetic_order": "none"}, "notes_on_the_results": {"notes": ["Two bands meet at the conduction bottom.", "Holes, whose edge lies at M: 34.5 mₑ in the ab plane and 690 along c, with a harmonic mean of 51. Their density-of-states mass, with all bands and valleys, is 22.6 mₑ. At the edge's own wavevector, the next band lies 0.01 eV lower. Among the states within 0.1 eV of the edge, that vertical distance falls to zero."], "on_the_method": {"known_error": "We have no test on bands as narrow as its holes', whose masses depend strongly on the functional, and whose real carriers often hop as small polarons."}}, "run_times": {"this_property": ["r²SCAN single point with band energies (20 atoms, 32 k-points, bands at 26 k-points): 15 s on 4 vCPUs (AMD EPYC).", "r²SCAN single point with band energies, 4 runs (20 atoms, 32 k-points): from 7 s (bands at 75 k-points) to 25 s (bands at 121 k-points) on 16 vCPUs, summing to 65 s.", "BoltzTraP2, band interpolation and Boltzmann transport (20 atoms, 6 bands, 182 irreducible k-points): 5 s on 4 vCPUs (AMD EPYC).", "Together these used 19 vCPU-minutes."]}}